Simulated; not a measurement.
{"film": "fluorosilicate glass (SiOF) with 7% F", "guest": "Pd", "method": "Plane-wave PAW DFT in our DFT code, at Γ, in fixed periodic cells with one added atom of the guest. Many starts were proposed by a learned potential, and r²SCAN found every structure here, with a cutoff of 330 eV, coarse grids and a held total spin. Energies are single points at those structures, with a free spin and the program's search for lower electronic states, in r²SCAN, r²SCAN+rVV10 and PBEsol at 570 eV, and in HSE06 and DD-PBE0 at 510 eV. (The cutoffs are smooth, and the program's warnings quote their upper ends, 10% higher.) Another method may prefer another site, spin or path than r²SCAN's. DD-PBE0 is PBE0 with 1/ε∞ of exact exchange, here 0.48. A full shell with a wide gap was tested for a magnetic state only in r²SCAN. There is no spin–orbit coupling, and no thermal or zero-point term. A cell's highest filled and lowest empty Kohn–Sham levels are given where they lie at the guest, shifted for its images, which can put them outside the gap.", "cells": "The film is modelled by 5 periodic cells, with no surface, which were chosen from 12 for a low energy and a wide gap. Each was built from chosen groups, with no dangling bond, by Wooten, Winer and Weaire's bond switching on our own rough springs, at a chosen 2.1 g/cm³, so its chemistry is assumed, and a deposited film has more defects. The learned potential PET-MAD-S 1.6 then relaxed each, with or without a brief anneal, and kept whichever of 50 or more local disturbances lowered it, and r²SCAN+rVV10 relaxed it to zero stress. This record uses 3 of them.", "check_against_measurements": "We found no measured energy of solution or charge level to check these against. Ten ions' bonds in silica, two silicate glasses and As₂Se₃ were a mean of 3.7% from those in X-ray absorption, and mostly too long, which missed our mark of 3%. The measured ions have compensating charges nearby, which these lack, and six are in a glass of another composition.", "known_errors": "Cells scatter by a median 0.14 eV, and in 10 trials another seed's first search moved the stablest energy by a mean of 0.15 eV (each about 6% of a typical one), and at worst by 0.65 eV. In cells four times as large, 9 energies at charge +1 moved by a mean of 0.02 eV (about 1%), 16 at +2 by 0.10 eV (2%), and 10 at higher charges by 0.25 eV (5%), and at worst by 0.53 eV. About a tenth of charged sites have a potential that is centred away from the guest, and can be further off. VASP's r²SCAN, at the same structures, differed from 21 energies of solution by a mean of 0.04 eV (1.5%). A search twice as hard found a site over 0.1 eV lower for 16 of 81 charges, and ended that much higher for 3. Real films have rarer and deeper sites, and other defects, than a few small cells do, and their density may differ.", "film_alone": {"atoms_in_a_cell": {"Si": 36, "F": 8, "O": 68}, "density_g_per_cm3": 2.2, "r²SCAN_permittivity_at_Γ_as_a_median_of_three_cells": {"static": 3.58, "optical": 2.07}, "gap_at_Γ_eV": {"r²SCAN": 6.57, "r²SCAN+rVV10": 6.45, "PBEsol": 5.86, "HSE06": 7.68, "DD-PBE0": 10.86}}, "definitions": "An energy of solution is that of moving one atom from its own crystal (fcc Pd, relaxed in each semilocal method on a dense mesh), or from the vacuum, to the lowest site found in a cell. Any electrons go to or from the middle of that method's gap. A real contact sets another Fermi level, and each eV higher adds the charge × 1 eV, so a negative energy needn't mean that the metal dissolves. A charge is the whole cell's, and needn't be the guest's oxidation state. Its images are corrected by Kumagai and Oba's scheme. Charges from −1 to +2 were tried. A learned potential relaxed over 100 starts in a cell, in its voids and its bonds, and at each charge r²SCAN relaxed the lowest few and some others. The guest replaces no atom, so a slow reaction with the film could end lower. A charge has values only if r²SCAN leaves no loose electron, hole or spin in the film in at least half of the cells, though the film's own bonds may take up or give a pair of electrons. A level under 0 or over the gap lies in a band. Two of the film's atoms count as bonded up to 0.33 Å over their covalent radii's sum, unless both are Si, Ge, B or P and they share two or more N, O or C neighbours. A bond is listed as broken or made only if their distance also changes by over 0.5 Å, and a metal's contacts with metals, Si or Ge aren't listed.", "stablest_charge_at_mid-gap": {"r²SCAN": "0", "r²SCAN+rVV10": "0", "PBEsol": "0", "HSE06": "+1", "DD-PBE0": "+1"}, "its_mean_energy_of_solution_eV": {"from_its_crystal": {"r²SCAN": 2.91, "r²SCAN+rVV10": 2.92, "PBEsol": 3.17}, "from_the_free_atom": {"r²SCAN": -1.19, "r²SCAN+rVV10": -1.52, "PBEsol": -1.27, "HSE06": -0.73, "DD-PBE0": -1.3}}, "references'_moments_μB": {"an_atom_of_its_crystal": {"r²SCAN": 0.4, "r²SCAN+rVV10": 0.4, "PBEsol": 0.2}}, "mean_charge_levels_over_the_valence_edge_eV": {"r²SCAN": {"+2/+1": 0.01, "+1/0": 3.16, "0/−1": 5.14}, "r²SCAN+rVV10": {"+2/+1": 0.04, "+1/0": 3.14, "0/−1": 5.12}, "PBEsol": {"+2/+1": 0.28, "+1/0": 2.49, "0/−1": 4.67}, "HSE06": {"+2/+1": 0.66, "+1/0": 4.17, "0/−1": 6.13}, "DD-PBE0": {"+2/+1": 2.22, "+1/0": 6.56, "0/−1": 8.27}}, "methods_agree_on": {"the_stablest_charge": false, "the_sign_from_its_crystal": true, "the_sign_from_the_free_atom": true}, "by_charge": {"−1": {"mean_from_its_crystal_eV": {"r²SCAN": 4.76, "r²SCAN+rVV10": 4.81, "PBEsol": 4.91}, "mean_from_the_free_atom_eV": {"r²SCAN": 0.67, "r²SCAN+rVV10": 0.37, "PBEsol": 0.47, "HSE06": 1.89, "DD-PBE0": 2.67}, "r²SCAN_lowest_sites": {"cell 1": {"from_its_crystal_eV": 4.6, "charge_correction_in_that_eV": 0.4, "film's_bonds_changed": {"broken": {"Si–F": 1}, "made": {"Si–F": 1}}, "neighbours_Å": "F 2.21, Si 2.22", "guest's_Bader_charge_e": -0.32, "cell's_moment_μB": 1.0, "guest's_Hirshfeld_moment_μB": 0.65, "highest_filled_level": {"over_the_film's_valence_edge_eV": 4.0, "share_on_the_guest": 0.6}, "lowest_empty_level": {"over_the_film's_valence_edge_eV": 5.09, "share_on_the_guest": 0.65}, "atoms_within_3.6_Å_of_the_guest_xyz": "F -1.63 -1.02 1.09; Si 1.71 0.76 -1.19; O 1.42 -2.55 -0.24; O 2.75 -0.54 -1.41; F -0.09 -2.35 2.19; O -2.58 0.85 -1.74; O 1.40 1.37 -2.69; Si 2.83 -1.74 -0.33; O 2.66 1.96 -0.54; O -0.84 -2.82 -1.61; O -1.84 2.85 -0.12"}, "cell 2": {"from_its_crystal_eV": 4.85, "charge_correction_in_that_eV": 0.44, "film's_bonds_changed": {"broken": {"Si–O": 1}, "made": {"Si–O": 1}}, "neighbours_Å": "Si 2.20, O 2.27, O 2.33", "guest's_Bader_charge_e": -0.38, "cell's_moment_μB": 1.0, "guest's_Hirshfeld_moment_μB": 0.66, "highest_filled_level": {"over_the_film's_valence_edge_eV": 4.5, "share_on_the_guest": 0.6}, "lowest_empty_level": {"over_the_film's_valence_edge_eV": 5.78, "share_on_the_guest": 0.64}, "atoms_within_3.6_Å_of_the_guest_xyz": "Si -2.17 -0.02 0.39; O 0.23 -1.15 -1.95; O 1.99 0.32 -1.17; Si 1.25 0.17 -2.68; O -0.10 1.06 -2.98; O -3.04 -0.75 -0.82; O -2.86 1.50 0.45; O -2.64 -0.81 1.76; F 0.93 3.04 0.90; Si 0.06 -2.73 -1.94; Si 3.43 0.69 -0.53; O 0.57 -3.46 -0.58"}, "cell 3": {"from_its_crystal_eV": 4.83, "charge_correction_in_that_eV": 0.38, "film's_bonds_changed": {"broken": {"Si–F": 1}, "made": {"Si–F": 1}}, "neighbours_Å": "Si 2.20, F 2.33, O 2.51", "guest's_Bader_charge_e": -0.3, "cell's_moment_μB": 1.0, "guest's_Hirshfeld_moment_μB": 0.65, "highest_filled_level": {"over_the_film's_valence_edge_eV": 4.46, "share_on_the_guest": 0.58}, "lowest_empty_level": {"over_the_film's_valence_edge_eV": 5.67, "share_on_the_guest": 0.62}, "atoms_within_3.6_Å_of_the_guest_xyz": "Si -1.90 1.02 -0.40; F -1.26 -1.80 -0.75; O 0.98 -2.30 -0.24; O 2.96 -0.64 0.11; O 2.09 0.90 2.02; O -2.50 0.73 -1.92; O -3.20 0.48 0.50; F -0.60 -0.64 3.18; O -1.98 2.68 -0.30; Si -0.38 -3.28 -0.54; Si 2.57 -2.15 -0.39; O 0.81 2.56 -2.21"}}}, "0": {"mean_from_its_crystal_eV": {"r²SCAN": 2.91, "r²SCAN+rVV10": 2.92, "PBEsol": 3.17}, "mean_from_the_free_atom_eV": {"r²SCAN": -1.19, "r²SCAN+rVV10": -1.52, "PBEsol": -1.27, "HSE06": -0.4, "DD-PBE0": -0.17}, "r²SCAN_lowest_sites": {"cell 1": {"from_its_crystal_eV": 2.94, "film's_bonds_changed": "none", "neighbours_Å": "O 2.24, O 2.31", "guest's_Bader_charge_e": 0.02, "cell's_moment_μB": 0, "highest_filled_level": {"over_the_film's_valence_edge_eV": 4.19, "share_on_the_guest": 0.86}, "atoms_within_3.6_Å_of_the_guest_xyz": "O 0.70 -0.43 2.08; O -0.43 0.61 -2.19; O 2.04 1.83 -0.88; Si -0.60 -0.30 3.08; Si -0.52 -0.81 -3.01; O 0.59 -1.87 -2.52; Si 2.34 -0.51 2.17; O 3.05 0.58 1.23; Si -0.99 2.14 -2.39; O -1.71 -1.32 2.57; O -0.19 3.08 -1.37; O 1.77 -2.93 -0.40; O -1.02 1.26 3.12; Si 3.35 1.14 -0.26; Si 1.28 3.23 -0.74; O -3.42 -0.87 0.64"}, "cell 2": {"from_its_crystal_eV": 2.87, "film's_bonds_changed": "none", "neighbours_Å": "O 2.26, O 2.30", "guest's_Bader_charge_e": 0.04, "cell's_moment_μB": 0, "highest_filled_level": {"over_the_film's_valence_edge_eV": 3.8, "share_on_the_guest": 0.87}, "atoms_within_3.6_Å_of_the_guest_xyz": "O 1.97 -0.95 0.56; O -2.08 0.21 -0.94; Si 1.66 -2.33 -0.25; Si -2.03 -1.26 -1.67; O 0.36 -3.06 0.34; O 0.49 2.38 -1.94; O -0.81 -1.35 -2.74; O 1.61 -2.09 -1.83; O -2.02 -2.46 -0.59; Si 0.80 -1.29 -2.99; O 1.35 0.22 -3.14; O -1.83 2.81 -0.79; Si 1.80 1.63 -2.49; Si -2.69 1.63 -1.49; O 2.92 1.40 -1.34; Si 3.20 -0.45 1.53"}, "cell 3": {"from_its_crystal_eV": 2.92, "film's_bonds_changed": "none", "neighbours_Å": "O 2.16, O 2.26, Si 2.49", "guest's_Bader_charge_e": 0.04, "cell's_moment_μB": 0, "highest_filled_level": {"over_the_film's_valence_edge_eV": 3.56, "share_on_the_guest": 0.86}, "atoms_within_3.6_Å_of_the_guest_xyz": "O 0.25 -1.56 -1.46; O 0.09 1.58 1.61; Si 1.85 -1.02 -1.31; O 2.78 -0.93 0.03; O 2.06 0.26 -2.31; Si -0.56 -1.61 -2.90; Si -1.09 1.68 2.74; Si 1.27 2.76 1.53; O -2.63 1.97 -0.91; O 1.66 2.99 -0.02; O -3.38 -0.59 -0.52; O -1.82 0.29 3.08"}}}, "+1": {"mean_from_its_crystal_eV": {"r²SCAN": 3.04, "r²SCAN+rVV10": 3.0, "PBEsol": 3.61}, "mean_from_the_free_atom_eV": {"r²SCAN": -1.06, "r²SCAN+rVV10": -1.44, "PBEsol": -0.83, "HSE06": -0.73, "DD-PBE0": -1.3}, "r²SCAN_lowest_sites": {"cell 1": {"from_its_crystal_eV": 2.99, "charge_correction_in_that_eV": 0.4, "film's_bonds_changed": "none", "neighbours_Å": "O 2.25, O 2.28, O 2.30", "guest's_Bader_charge_e": 0.69, "cell's_moment_μB": 1.0, "guest's_Hirshfeld_moment_μB": 0.85, "highest_filled_level": {"over_the_film's_valence_edge_eV": 0.77, "share_on_the_guest": 0.91}, "lowest_empty_level": {"over_the_film's_valence_edge_eV": 2.21, "share_on_the_guest": 0.82}, "atoms_within_3.6_Å_of_the_guest_xyz": "O 0.64 -0.52 2.10; O -0.63 0.50 -2.13; O 1.67 1.52 -0.47; O 0.37 -1.92 -2.37; O -0.40 2.89 -1.23; O 1.38 -2.87 -0.17; Si -0.74 -0.92 -2.98; Si -0.69 -0.44 3.12; Si 1.07 3.04 -0.62; Si 3.17 0.95 -0.13; O -1.76 -1.40 2.44; Si 2.28 -0.71 2.32; Si -1.19 2.05 -2.35; O 3.06 0.28 1.33; O -1.11 1.13 3.14"}, "cell 2": {"from_its_crystal_eV": 3.01, "charge_correction_in_that_eV": 0.41, "film's_bonds_changed": "none", "neighbours_Å": "O 2.21, O 2.25, O 2.39", "guest's_Bader_charge_e": 0.73, "cell's_moment_μB": 1.0, "guest's_Hirshfeld_moment_μB": 0.87, "highest_filled_level": {"over_the_film's_valence_edge_eV": 1.05, "share_on_the_guest": 0.93}, "lowest_empty_level": {"over_the_film's_valence_edge_eV": 2.41, "share_on_the_guest": 0.84}, "atoms_within_3.6_Å_of_the_guest_xyz": "O 1.95 0.14 1.04; O -2.17 -0.28 -0.53; O -1.01 -1.97 0.90; F 0.16 -0.10 2.83; F 1.70 -1.95 -1.28; Si -2.51 -1.52 0.48; Si 1.71 0.14 2.69; O -1.54 1.08 -2.59; O 2.97 0.92 -1.26; Si 3.35 0.35 0.19; Si -2.83 0.60 -1.76"}, "cell 3": {"from_its_crystal_eV": 3.11, "charge_correction_in_that_eV": 0.42, "film's_bonds_changed": "none", "neighbours_Å": "O 2.17, O 2.19, O 2.49, F 2.54", "guest's_Bader_charge_e": 0.7, "cell's_moment_μB": 1.0, "guest's_Hirshfeld_moment_μB": 0.85, "highest_filled_level": {"over_the_film's_valence_edge_eV": 0.79, "share_on_the_guest": 0.93}, "lowest_empty_level": {"over_the_film's_valence_edge_eV": 2.31, "share_on_the_guest": 0.82}, "atoms_within_3.6_Å_of_the_guest_xyz": "O 1.16 -1.36 1.24; O -0.73 1.72 -1.15; O 1.11 2.13 0.65; F -2.31 -0.69 0.77; Si 0.19 2.89 -0.43; Si 0.94 -2.88 0.61; Si 1.75 -0.50 2.53; O 1.37 -2.75 -0.93; O 0.47 0.12 3.26; O -0.63 -3.19 0.74; O -1.41 0.23 -3.12; O 2.71 0.72 2.06; Si -1.28 1.77 -2.72; O 0.51 -1.61 -3.14"}}}, "+2": {"mean_from_its_crystal_eV": {"r²SCAN": 6.32, "r²SCAN+rVV10": 6.19, "PBEsol": 6.26}, "mean_from_the_free_atom_eV": {"r²SCAN": 2.22, "r²SCAN+rVV10": 1.75, "PBEsol": 1.82, "HSE06": 2.45, "DD-PBE0": 1.91}, "r²SCAN_lowest_sites": {"cell 1": {"from_its_crystal_eV": 6.24, "charge_correction_in_that_eV": 1.66, "film's_bonds_changed": "none", "neighbours_Å": "O 2.01, O 2.05, O 2.09, O 2.12", "guest's_Bader_charge_e": 1.03, "cell's_moment_μB": 0, "lowest_empty_level": {"over_the_film's_valence_edge_eV": -0.04, "share_on_the_guest": 0.6}, "atoms_within_3.6_Å_of_the_guest_xyz": "O 0.52 1.64 1.03; O -1.88 0.50 -0.64; O -0.84 -1.76 -0.75; O 2.05 -0.17 0.51; Si -2.12 -0.94 -1.46; Si 1.96 1.07 1.63; O 0.19 -2.83 1.39; Si -0.70 -3.23 0.12; O -1.66 2.85 0.37; Si -0.22 3.16 1.00; Si -2.49 2.09 -0.76; O 1.76 0.45 3.07; Si 3.49 -0.82 -0.08"}, "cell 2": {"from_its_crystal_eV": 6.41, "charge_correction_in_that_eV": 1.71, "film's_bonds_changed": "none", "neighbours_Å": "O 2.00, O 2.07, O 2.07, F 2.09", "guest's_Bader_charge_e": 1.05, "cell's_moment_μB": 0, "lowest_empty_level": {"over_the_film's_valence_edge_eV": -0.13, "share_on_the_guest": 0.61}, "atoms_within_3.6_Å_of_the_guest_xyz": "O 1.81 -0.85 0.03; O 1.16 1.12 -1.30; O -0.88 -1.59 0.99; F -1.62 1.33 0.04; Si 2.17 -0.22 -1.51; O -1.69 0.44 2.41; O 0.11 -2.83 -1.08; O 2.22 0.83 2.00; Si -1.33 -1.13 2.58; Si 2.71 -0.59 1.46; Si -2.57 1.32 1.39; Si -0.54 -3.15 0.34; O 1.60 -1.26 -2.55; O -3.16 -0.72 -1.22; Si 1.15 2.76 -1.75; F -1.41 -1.10 -2.99"}, "cell 3": {"from_its_crystal_eV": 6.3, "charge_correction_in_that_eV": 1.66, "film's_bonds_changed": "none", "neighbours_Å": "O 2.02, O 2.02, O 2.06, O 2.06", "guest's_Bader_charge_e": 0.96, "cell's_moment_μB": 0, "lowest_empty_level": {"over_the_film's_valence_edge_eV": 0.34, "share_on_the_guest": 0.58}, "atoms_within_3.6_Å_of_the_guest_xyz": "O -1.60 0.32 -1.19; O -0.66 -1.27 1.43; O 1.64 -0.57 1.11; O 0.59 1.34 -1.46; Si 0.86 -1.92 1.74; Si -0.97 1.65 -1.99; Si 2.88 0.41 0.53; O 2.88 0.16 -1.07; Si -2.56 -1.07 -1.35; Si -2.34 -1.27 1.65; O 2.37 1.90 0.78; O -1.78 2.37 1.11; Si 2.08 1.00 -2.18; O -2.94 -1.41 0.17; O -0.47 1.38 3.05; O -1.63 -2.18 -2.00; O 0.96 -3.18 0.81; O -2.68 0.18 2.24; Si -1.99 1.61 2.51"}}}}, "run_times": ["the guest's starting places, by geometry alone, 3 runs: 8 to 9 s each on 4 vCPUs (AMD EPYC 9755).", "relaxations with a learned potential, and not DFT, 24 runs (113 atoms): 5 to 36 s each on one shared H100.", "relaxations at each charge, in r²SCAN at the searches' cutoff, in our DFT code, 3 runs (113 atoms): 146 to 166 s each on one H100.", "single points in r²SCAN, then r²SCAN+rVV10, then PBEsol, with the search for lower states, in our DFT code, 15 runs (112 to 113 atoms): 63 to 304 s each on 8 vCPUs (AMD EPYC, AMD EPYC 9755).", "single points in HSE06, then DD-PBE0, with the search for lower states, in our DFT code, 3 runs (112 atoms): 13 to 17 s each on one H200.", "single points in HSE06, then DD-PBE0, with the search for lower states, in our DFT code, 8 runs (113 atoms): 811 to 1,399 s each on 16 vCPUs (AMD EPYC 9755, Intel Xeon 6975P-C, Intel Xeon Platinum 8124M).", "relaxations of the film with the guest taken out, in r²SCAN at the searches' cutoff, in our DFT code, 3 runs (112 atoms): 284 to 318 s each on 4 vCPUs (AMD EPYC 9755).", "single points in r²SCAN, with the search for lower states, in our DFT code (112 atoms): 49 s on 8 vCPUs (AMD EPYC 9755).", "single points in HSE06, then DD-PBE0, with the search for lower states, in our DFT code, 4 runs (113 atoms): 32 to 36 s each on one H100.", "the free atom in r²SCAN, in our DFT code (1 atoms): 465 s on 8 vCPUs (AMD EPYC).", "the free atom in r²SCAN+rVV10, in our DFT code (1 atoms): 400 s on 8 vCPUs (AMD EPYC).", "the free atom in PBEsol, in our DFT code (1 atoms): 123 s on 8 vCPUs (AMD EPYC).", "the free atom in HSE06, in our DFT code (1 atoms): 120 s on 8 vCPUs (AMD EPYC).", "the free atom in DD-PBE0, in our DFT code (1 atoms): 220 s on 8 vCPUs (AMD EPYC 9755).", "the guest's own crystal, relaxed in r²SCAN, in our DFT code (1 atoms): 10 s on 8 vCPUs (AMD EPYC).", "the guest's own crystal, relaxed in r²SCAN+rVV10, in our DFT code (1 atoms): 13 s on 8 vCPUs (AMD EPYC).", "the guest's own crystal, relaxed in PBEsol, in our DFT code (1 atoms): 11 s on 8 vCPUs (AMD EPYC)."]}